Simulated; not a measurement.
{"formula": "Sr2FeAlO5", "space_group": "Cmc2_1", "property": "Bader charges", "method": {"name": "r²SCAN+U (U = 2.5 eV on Fe), with Bader's analysis of the density", "program": "our DFT code", "known_error": "In our tests on over 100 crystals, our DFT code's and VASP's mean charges of an element differed by 0.01 e in the median, and by about 0.3 e at most, in perchlorates, where our DFT code's match a calculation with all the electrons."}, "notes": ["Sites are numbered by element in the order of the structure's list, and are given only where an element's atoms differ by 0.05 e or more.", "A Bader charge is not an oxidation state: in a salt it's usually smaller, and in an alloy it also counts how the atoms share the space.", "Our own script averages the atoms' charges, and gives any maximum of the density on a bond between two like atoms of a non-metal or metalloid to those atoms.", "The remaining notes are on the crystal's structure and ground state.", "In our tests on oxides, the gap in r²SCAN with a U missed measured ones by 0.5 eV on average, and was about as often too wide as too narrow.", "r²SCAN+U can choose the wrong magnetic order, or give one to a crystal that really has none."], "values": {"mean_charges_e": {"Sr": 1.59, "Fe": 1.81, "Al": 2.55, "O": -1.51}, "charges_of_unlike_sites_e": {"O1": -1.67, "O2": -1.37, "O3": -1.53, "O4": -1.37, "O5": -1.6}, "mean_basin_volumes_Å3": {"Sr": 15.6, "Fe": 8.3, "Al": 3.6, "O": 14.7}}, "structure": {"cell": {"a": 3.205, "b": 14.14, "c": 10.3}, "sites": [["Sr", "4a", 0, 0.1095, 0], ["Sr", "4a", 0, 0.1336, 0.3684], ["Fe", "4a", 0, 0.2176, 0.6547], ["Al", "4a", 0, 0.4416, 0.2344], ["O", "4a", 0, 0.0488, 0.6555], ["O", "4a", 0, 0.2893, 0.0326], ["O", "4a", 0, 0.3191, 0.2858], ["O", "4a", 0, 0.3487, 0.6774], ["O", "4a", 0, 0.4994, 0.3838]], "relaxed_in": "r²SCAN+U (U = 2.5 eV on Fe)", "starting_structure": "a calculated one from the Alexandria database"}, "ground_state": {"method": "r²SCAN+U", "program": "our DFT code", "energy_above_hull_meV_per_atom": 90, "magnetic_order": "antiferromagnetic"}, "run_times": {"this_property": ["Our DFT code, r²SCAN+U single point with Bader charges (36 atoms, 96 k-points, spin-polarised): 2.2 min on 16 vCPUs (AMD EPYC)."]}}